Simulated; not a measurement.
{"formula": "ZrOS", "space_group": "P4/nmm", "property": "Seebeck coefficient against doping and temperature", "of": {"carriers": "electrons"}, "method": {"name": "Boltzmann equation at a constant relaxation time, on HSE06's bands with spin–orbit coupling, as our own script fitted them to its levels and r²SCAN's", "program": "The DFT code and BoltzTraP2 26.3.1", "known_error": "In our only tests with gaps over 1 eV in r²SCAN, on three oxides and TiCoSb, whose gaps reach 2.2 eV, it fell short of all 14 measured coefficients, typically by a third."}, "notes": ["BoltzTraP2 interpolated the bands from 103 k-points that symmetry leaves distinct, and misses further points near the edges by about 1 meV.", "Each mass is that of one parabolic band with as many electrons and the same conductivity or Seebeck coefficient.", "The values without an axis are for grains of all orientations side by side.", "While one sign of carrier conducts, the coefficient depends on how the relaxation time changes with energy, and not on its length. The second set of values has scattering in proportion to the density of states, which in doped crystals missed measurements by more, nearly always falling short, and sometimes had the wrong sign.", "The highest power factor is sought among the dopings of 10¹⁷ to 10²¹ per cm³ that give the coefficient the carriers' own sign, and leave the Fermi level within 0.5 eV of the gap.", "Doping only moves the Fermi level in the static crystal's bands, which is crude at 10²¹ per cm³. Phonon drag and polarons are left out, and whether the crystal can be so doped or so heated isn't calculated.", "The remaining notes are on the crystal's structure and ground state.", "A real form can lie above another if it is made at high pressure or temperature. DFT can also misrank two forms, as r²SCAN puts rutile above anatase, and hcp Co above bcc.", "The gap in r²SCAN is typically 20 to 30% too narrow, by our tests."], "caution": "Some of these results are doubtful; see the notes after them.", "values": {"net_doping_per_cm3": [1e+18, 1e+19, 1e+20, 1e+21], "seebeck_coefficient_microvolt_per_K": {"300 K": [-384, -195, -59, null], "600 K": [-474, -279, -110, null], "900 K": [-527, -330, -149, null]}, "seebeck_coefficient_with_scattering_by_density_of_states_microvolt_per_K": {"300 K": [-336, -154, -38, null], "600 K": [-426, -234, -76, null], "900 K": [-478, -283, -109, null]}, "seebeck_coefficient_by_axis_microvolt_per_K": {"a": {"300 K": [-384, -195, -59, null], "600 K": [-474, -279, -110, null], "900 K": [-527, -331, -150, null]}, "c": {"300 K": [-384, -195, -58, null], "600 K": [-472, -278, -107, null], "900 K": [-524, -328, -146, null]}}, "conductivity_over_relaxation_time_1e18_per_ohm_m_s": {"300 K": [0.07, 0.7, 6.8, null], "600 K": [0.069, 0.69, 6.7, null], "900 K": [0.068, 0.67, 6.6, null]}, "conductivity_over_relaxation_time_by_axis_1e18_per_ohm_m_s": {"a": {"300 K": [0.086, 0.86, 8.4, null], "600 K": [0.085, 0.85, 8.3, null], "900 K": [0.084, 0.84, 8.2, null]}, "c": {"300 K": [0.037, 0.37, 3.6, null], "600 K": [0.036, 0.36, 3.5, null], "900 K": [0.035, 0.35, 3.4, null]}}, "undoped_seebeck_coefficient_microvolt_per_K": {"900 K": -247}, "undoped_seebeck_coefficient_with_scattering_by_density_of_states_microvolt_per_K": {"900 K": -676}, "undoped_seebeck_coefficient_by_axis_microvolt_per_K": {"a": {"900 K": -246}, "c": {"900 K": -247}}, "undoped_conductivity_over_relaxation_time_1e18_per_ohm_m_s": {"900 K": 0.00021}, "undoped_conductivity_over_relaxation_time_by_axis_1e18_per_ohm_m_s": {"a": {"900 K": 0.00026}, "c": {"900 K": 0.00011}}, "undoped_carriers_of_each_sign_per_cm3": {"900 K": 2000000000000000.0}, "fermi_level_above_the_conduction_band_bottom_eV": {"300 K": [-0.05, 0.02, 0.18, null], "600 K": [-0.15, -0.03, 0.17, null], "900 K": [-0.28, -0.1, 0.14, null]}, "conductivity_mass_in_electron_masses": {"300 K": [0.4, 0.4, 0.42, null], "600 K": [0.41, 0.41, 0.42, null], "900 K": [0.42, 0.42, 0.43, null]}, "seebeck_mass_in_electron_masses": {"300 K": [0.43, 0.43, 0.43, null], "600 K": [0.43, 0.43, 0.43, null], "900 K": [0.43, 0.43, 0.44, null]}, "highest_power_factor_over_relaxation_time_1e10_W_per_m_K2_s": {"300 K": 2.9, "600 K": 8.2, "900 K": 15}, "doping_at_that_power_factor_per_cm3": {"300 K": 3e+19, "600 K": 7e+19, "900 K": 1e+20}, "seebeck_coefficient_at_that_power_factor_microvolt_per_K": {"300 K": -130, "600 K": -133, "900 K": -132}, "gap_of_these_bands_eV": 1.6}, "structure": {"origin_choice": 2, "cell": {"a": 3.601, "c": 6.377}, "sites": [["Zr", "2c", 0.25, 0.25, 0.1958], ["O", "2a", 0.75, 0.25, 0], ["S", "2c", 0.25, 0.25, 0.6288]], "relaxed_in": "r²SCAN", "starting_structure": "a calculated one from the Materials Project"}, "ground_state": {"method": "r²SCAN", "program": "dft", "energy_above_hull_meV_per_atom": 29, "magnetic_order": "none"}, "notes_on_the_results": {"notes": ["The bands are r²SCAN's, corrected by a fit to HSE06's own levels at 63 k-points. Near the edges the fit misses a point that is left out of it by about 2 meV, on average.", "The bands have a gap of 1.60 eV, against a gap of 1.14 eV in r²SCAN with spin–orbit coupling.", "Within 0.3 eV of their bottom, the conduction bands have minima at Γ (one valley).", "The undoped values hang on the gap, and the coefficient above all on the assumption that electrons and holes have the same relaxation time. At 900 K they hold only for a perfect crystal, since a real one's defects can outnumber so few carriers. At 900 K the coefficient can be tens of μV/K off, since the sums count no state over 18 kT from the Fermi level. At 300 and 600 K the gap is too wide for the sums to give them.", "A null Seebeck coefficient at one doping is where the Fermi level would lie over 0.5 eV beyond the gap, which wasn't calculated.", "The remaining notes are on the crystal's structure and ground state.", "The crystal lies 29 meV per atom above another structure of this formula, a measured one (COD 9009070) in space group P2_13."]}, "run_times": {"this_property": ["r²SCAN+SOC single point with band energies, 4 runs (6 atoms, 100 k-points): from 8 s (bands at 43 k-points) to 12 s (bands at 54 k-points) on 4 vCPUs (AMD EPYC), summing to 38 s.", "Gaussian-process model of a hybrid's correction to the bands, 3 runs: 1 s each on 4 vCPUs (AMD EPYC), summing to 3 s.", "HSE06+SOC single point with band energies, 2 runs (6 atoms, 108 k-points, light settings): 30 s (bands at 19 k-points) and 32 s (bands at 24 k-points) on 16 vCPUs (AMD EPYC).", "BoltzTraP2, band interpolation and Boltzmann transport (6 atoms, 5 bands, 103 irreducible k-points): 4 s on 4 vCPUs (AMD EPYC).", "BoltzTraP2, band interpolation and search for valleys (6 atoms, 5 bands, 103 irreducible k-points): 3 s on 4 vCPUs (AMD EPYC).", "Together these used 20 vCPU-minutes."]}}